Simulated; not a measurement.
{"formula": "KY(TeO3)2", "space_group": "Pnma", "property": "relaxed structure and ground state", "method": {"name": "vdW-DF-cx", "program": "VASP 6.6.1", "in_general": "The crystal is relaxed with density functional theory in VASP, a plane-wave PAW code, using vdW-DF-cx, a nonlocal van der Waals functional, with spin. DFT starts from a learned potential's guess (PET-MAD or PET-OMat) where that lies near the starting structure, and from the starting structure too where the guess goes far. A few collinear magnetic orders are tried wherever a moment survives, and the relaxation keeps the starting symmetry unless such an order lowers it. All this is at 0 K, for perfectly ordered crystals, without zero-point energy, spin–orbit coupling or a Hubbard U. VASP gives the energies, forces and stresses, and our own optimiser moves the atoms and the cell, with the stress corrected for the finite cutoff."}, "values": {"volume_Å3_per_atom": 17.05, "density_g_per_cm3": 4.67, "formation_energy_eV_per_atom": -1.962, "band_gap_eV": 2.85, "least_direct_gap_eV": 2.85, "magnetic_order": "none"}, "structure": {"cell": {"a": 13.397, "b": 6.05, "c": 8.415}, "sites": [["K", "4c", 0.1338, 0.25, 0.0109], ["Y", "4c", 0.4127, 0.25, 0.7826], ["Te", "4c", 0.1929, 0.25, 0.5032], ["Te", "4c", 0.4152, 0.25, 0.2225], ["O", "4c", 0.3322, 0.25, 0.5451], ["O", "4c", 0.4835, 0.25, 0.0246], ["O", "8d", 0.0155, 0.5108, 0.8129], ["O", "8d", 0.1983, 0.0107, 0.3599]], "relaxed_in": "vdW-DF-cx", "starting_structure": "a measured one from the Crystallography Open Database", "before_relaxation": {"space_group": "Pnma", "cell": {"a": 13.563, "b": 5.991, "c": 8.56}, "sites": [["K", "4c", 0.1296, 0.25, 0.0043], ["Y", "4c", 0.409, 0.25, 0.7878], ["Te", "4c", 0.197, 0.25, 0.5042], ["Te", "4c", 0.4202, 0.25, 0.2213], ["O", "4c", 0.3311, 0.25, 0.5528], ["O", "4c", 0.4783, 0.25, 0.0248], ["O", "8d", 0.0104, 0.5127, 0.8066], ["O", "8d", 0.2007, 0.0116, 0.3676]]}}, "measured": ["Measured at 298 K: a = 13.563 Å, b = 5.991 Å and c = 8.560 Å (Kim et al., Inorganic Chemistry, 2014; COD 4341954). The relaxed volume is 1.9% smaller. In the measured cell, the relaxed fractional coordinates put every atom within 0.09 Å of its measured place."], "notes_on_the_results": {"notes": ["Relaxed KY(TeO₃)₂: space group Pnma, 40 atoms in the primitive cell, 17.05 Å³ per atom, 4.67 g/cm³", "Neighbours: K has 10 O at 2.79 to 3.39 Å. Y has 6 O at 2.24 to 2.27 Å [YO₆ octahedron, angles 87 to 94°]. Te1 and Te2 have 3 O at 1.88 to 1.90 Å [TeO₃ trigonal pyramid]. O1 and O3 have 1 Te at 1.88 to 1.90 Å, 1 Y at 2.24 to 2.27 Å and 2 K at 2.79 to 3.07 Å. O2 has 1 Te at 1.90 Å and 1 Y at 2.25 Å. O4 has 1 Te at 1.89 Å, 1 Y at 2.26 Å and 2 K at 3.03 and 3.39 Å. The shortest K–Te distance is 3.69 Å and K–Y 3.84 Å.", "Formation energy: −1.962 eV per atom, from bcc K (space group Im-3m), hcp Y (space group P6_3/mmc), trigonal Te (space group P3_121) and O₂ molecules.", "Magnetism: no moments survive from a start with parallel spins.", "Band gap (vdW-DF-cx): 2.85 eV, direct, at Γ."]}, "run_times": {"this_calculation": ["The learned potential PET-MAD, first guess at the structure, which DFT may not use (40 atoms): 13 s on 4 vCPUs (AMD EPYC).", "VASP, vdW-DF-cx single point, 2 runs (40 atoms): 4.5 min (36 k-points) and 29 min (8 k-points, spin-polarised, light settings) on 32 vCPUs (AMD EPYC).", "The learned potential PET-OMat, finite-difference Hessian to precondition DFT's relaxation (40 atoms): 15 s on 4 vCPUs (AMD EPYC).", "VASP, vdW-DF-cx relaxation (40 atoms, 8 k-points, 17 steps): 29 min on 32 vCPUs (AMD EPYC).", "VASP, vdW-DF-cx single point with band energies (40 atoms, 18 k-points, bands at 87 k-points): 15 min on 32 vCPUs (AMD EPYC).", "Together these used 41 vCPU-hours."]}}